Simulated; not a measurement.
{"formula": "CaTi2SnO6", "space_group": "Amm2", "property": "band gap", "method": {"name": "HSE06, without phonons or spin–orbit coupling, but for the values that name the coupling", "program": "dft", "known_error": "In our tests on 25 oxides of early transition metals to which it gave 2 to 4 eV, HSE06 missed the measured gap, mostly an edge of absorption, by 0.4 eV on average, and was usually too wide."}, "notes": ["The change that spin–orbit coupling makes to the gap is from HSE06 made self-consistent with it.", "Coordinates of k are in the reciprocal axes of the conventional cell."], "values": {"band_gap_eV": 2.87, "gap_type": "direct", "valence_top_at": "zone-boundary point k = (0, 0, 1)", "conduction_bottom_at": "zone-boundary point k = (0, 0, 1)", "least_direct_gap_eV": 2.87, "band_gap_with_spin_orbit_eV": 2.87, "least_direct_gap_with_spin_orbit_eV": 2.87}, "structure": {"cell": {"a": 3.711, "b": 7.502, "c": 9.218}, "sites": [["Ca", "2a", 0, 0, 0], ["Ti", "4e", 0.5, 0.2485, 0.281], ["Sn", "2a", 0, 0, 0.4975], ["O", "2b", 0.5, 0, 0.366], ["O", "2b", 0.5, 0, 0.8191], ["O", "4d", 0, 0.2383, 0.3482], ["O", "4e", 0.5, 0.1964, 0.0974]], "relaxed_in": "r²SCAN", "starting_structure": "a calculated one, made by putting other elements into a structure from the Materials Project or the Crystallography Open Database and relaxing it with the learned potential PET-OMat"}, "ground_state": {"method": "r²SCAN", "program": "dft", "energy_above_hull_meV_per_atom": 39, "band_gap_eV": 1.95, "band_gap_with_spin_orbit_eV": 1.95, "magnetic_order": "none"}, "run_times": {"this_property": ["HSE06 single point with band energies, 2 runs (10 atoms): 20 s (90 k-points, bands at 4 k-points) and 20 s (45 k-points, bands at 1 k-point) on 16 vCPUs (AMD EPYC).", "HSE06+SOC single point with band energies (10 atoms, 45 k-points, bands at 1 k-point): 75 s on 16 vCPUs (AMD EPYC).", "Together these used 31 vCPU-minutes."]}}